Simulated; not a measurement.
{"formula": "Co2MnSe4", "space_group": "Fd-3m", "property": "refractive index and optical absorption", "method": {"name": "r²SCAN by independent particles, moved to HSE06's gap, without excitons, local fields, phonons or spin–orbit coupling", "program": "dft"}, "notes": ["The onsets share the error of HSE06's gap. In our tests on 44 magnetic insulators of 3d metals, HSE06 missed the measured gap, mostly an edge of absorption, by 0.7 eV on average, and was usually too wide.", "The remaining notes are on the crystal's structure and ground state.", "r²SCAN can choose the wrong magnetic order, or give one to a crystal that really has none."], "caution": "Some of these results are doubtful; see the notes after them.", "values": {"refractive_index_at_long_wavelengths": 3.47, "electronic_permittivity": 12.1, "refractive_index_at_589_nm": 4.81, "abbe_number": null, "onset_of_direct_absorption_at_1_per_μm_eV": 1.95, "onset_above_band_gap_eV": 0.66, "onset_of_direct_absorption_at_10_per_μm_eV": 2.04, "direct_absorption_at_589_nm_per_μm": 15, "efficiency_of_an_ideal_solar_cell_0.5_μm_thick_by_direct_absorption_percent": 14.1}, "structure": {"origin_choice": 2, "cell": {"a": 10.179}, "sites": [["Co", "16c", 0, 0, 0], ["Mn", "8b", 0.375, 0.375, 0.375], ["Se", "32e", 0.2349, 0.2349, 0.2349]], "relaxed_in": "r²SCAN", "starting_structure": "a calculated one from the Alexandria database"}, "ground_state": {"method": "r²SCAN", "program": "dft", "energy_above_hull_meV_per_atom": 28, "magnetic_order": "antiferromagnetic"}, "notes_on_the_results": {"notes": ["The shift to HSE06's gap, of 1.10 eV, is probably set by d or f levels. It would then be false for the other transitions, and this spectrum far from the real one.", "Every transition is moved up by 1.10 eV, which makes the least direct gap 1.95 eV, as in HSE06. The band gap in HSE06 is 1.29 eV, and without phonons nothing is absorbed between the two.", "The transition across r²SCAN's least direct gap, at X, is weak: its Kane energy 2|p|²/m is 0.76 eV, as a mean over polarisations. That is summed over the 2 transitions within about 0.03 eV of the lowest. The first transition at that point whose mean Kane energy is 1 eV or more lies 1.07 eV higher. But absorption is strong just above that gap, so the transition across the least direct gap doesn't describe the edge.", "Up to 9 eV, the mean ε₂, smoothed, has peaks of 22 at 2.8 eV, 13 at 3.6 eV and 11 at 5.0 eV.", "Light of 589 nm lies above the direct gap, so the index there is the real part of a complex one, which we haven't tested and which can change fast with the wavelength. The index rises by 0.1948 from 656 to 486 nm, for an Abbe number of 19.5, which doesn't count, since the crystal absorbs at or near those wavelengths.", "Sunlight (AM1.5G) offers 36.1 mA/cm² above the band gap of 1.29 eV, of which a film 500 nm thick on a mirror, with no reflection at its front, absorbs 15.8 by direct transitions. With only the radiative loss of a perfect absorber with that gap, a film's efficiency would be 14.1%. With so indirect a gap a real film also absorbs with a phonon's help, as silicon does, and could be far more efficient. That is as uncertain as the absorption near the edge.", "The shift exceeds the gap that it corrects, so the strength of the absorption near the edge is uncertain. Where that absorption is strong, the index is uncertain too, even at long wavelengths. In a magnet one shift for all transitions is crude, and those within an ion's own shell, which colour many such crystals, are missing.", "If this gap lies between the filled and the empty d levels of Co, HSE06 may overstate it, since in pyrite it sets such levels over 1 eV farther apart than GW does (Zhang and Jiang, 2021, Front. Chem. 9, 747972). The onsets would then be too high, and the index too low.", "The remaining notes are on the crystal's structure and ground state.", "Without a U, the gap in r²SCAN of a compound with moments on an open d shell can be several times too narrow."], "on_the_method": {"known_error": "In our test on pyrite, in which so large a shift was set by d levels, this method put the edge of absorption over 1 eV too high."}}, "run_times": {"this_property": ["HSE06 single point with band energies (14 atoms, 3×3×3 k-mesh, bands at 4 k-points, spin-polarised): 99 s on 16 vCPUs (AMD EPYC).", "r²SCAN single point with independent-particle optics, 2 runs (14 atoms, 5×5×5 k-mesh, spin-polarised): 78 s (1 k-point for the optics, 50 empty bands) and 11 min (82 empty bands) on 4 vCPUs (AMD EPYC).", "Together these used 75 vCPU-minutes."]}}